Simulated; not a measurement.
{"formula": "SrMgCr(PO4)2", "space_group": "P-1", "property": "electric field gradients and quadrupole couplings", "method": {"name": "r²SCAN+U (U = 1 eV on Cr)", "program": "dft", "known_error": "In our tests on 74 crystals, none a known magnet or with a U, 83 quadrupole couplings lay typically 10% from the measured ones, but small ones can be far off, and in four salts with nearly degenerate d orbitals Fe's Mössbauer splittings were mostly 1.6 to 3 times too large."}, "notes": ["The gradients are for atoms at rest. Vzz is the tensor's principal value of largest size. A coupling is the size of eQVzz/h, for the isotope's tabulated quadrupole moment Q (Stone, IAEA, INDC(NDS)-0833, 2021). A site's number counts its element's sites in the structure's order.", "The gradients are those of the magnetic state, whose order, uneven filling of the orbitals or slight distortion can give a site a gradient or an asymmetry that the structure's symmetry forbids. Where it makes a site's atoms differ, the largest is given. An NQR line leaves out the hyperfine field of that order, which would split it.", "The remaining notes are on the crystal's structure and ground state.", "In our tests on oxides, the gap in r²SCAN with a U missed measured ones by 0.5 eV on average, and was about as often too wide as too narrow.", "r²SCAN+U can choose the wrong magnetic order, or give one to a crystal that really has none."], "caution": "Some of these results are doubtful; see the notes after them.", "structure": {"cell": {"a": 5.649, "b": 6.592, "c": 9.251, "alpha": 109.32, "beta": 102.17, "gamma": 98.69}, "sites": [["Sr", "2i", 0.2341, 0.2033, 0.4415], ["Mg", "2i", 0.5052, 0.4187, 0.1485], ["Cr", "2i", 0.1392, 0.8537, 0.0441], ["P", "2i", 0.1165, 0.5781, 0.2614], ["P", "2i", 0.3402, 0.0246, 0.7951], ["O", "2i", 0.121, 0.9311, 0.8486], ["O", "2i", 0.1303, 0.411, 0.0997], ["O", "2i", 0.1352, 0.4777, 0.7043], ["O", "2i", 0.1593, 0.8086, 0.2539], ["O", "2i", 0.2488, 0.9895, 0.6208], ["O", "2i", 0.3407, 0.5581, 0.3797], ["O", "2i", 0.4544, 0.1069, 0.1773], ["O", "2i", 0.4554, 0.2731, 0.904]], "relaxed_in": "r²SCAN+U (U = 1 eV on Cr)", "starting_structure": "a calculated one from the Materials Project"}, "values": {"sites": {"Sr": {"Vzz_1e21_V_per_m2": -6.59, "asymmetry": 0.99, "isotope": "87Sr", "quadrupole_coupling_size_MHz": 48.6, "highest_NQR_line_MHz": 7.42}, "Mg": {"Vzz_1e21_V_per_m2": -1.75, "asymmetry": 0.33, "Vzz_axis": "towards a neighbouring O", "isotope": "25Mg", "quadrupole_coupling_size_MHz": 8.42, "highest_NQR_line_MHz": 2.47}, "Cr": {"Vzz_1e21_V_per_m2": 2.25, "asymmetry": 0.92, "isotope": "53Cr", "quadrupole_coupling_size_MHz": 8.15, "highest_NQR_line_MHz": 4.61}, "P1": {"Vzz_1e21_V_per_m2": 2.1, "asymmetry": 0.36}, "P2": {"Vzz_1e21_V_per_m2": -2.5, "asymmetry": 0.36}, "O1": {"Vzz_1e21_V_per_m2": 8.88, "asymmetry": 0.34, "isotope": "17O", "quadrupole_coupling_size_MHz": 5.5, "highest_NQR_line_MHz": 1.61}, "O2": {"Vzz_1e21_V_per_m2": 8.9, "asymmetry": 0.68, "isotope": "17O", "quadrupole_coupling_size_MHz": 5.51, "highest_NQR_line_MHz": 1.54}, "O3": {"Vzz_1e21_V_per_m2": 9.19, "asymmetry": 0.47, "isotope": "17O", "quadrupole_coupling_size_MHz": 5.69, "highest_NQR_line_MHz": 1.64}, "O4": {"Vzz_1e21_V_per_m2": 8.65, "asymmetry": 0.55, "isotope": "17O", "quadrupole_coupling_size_MHz": 5.36, "highest_NQR_line_MHz": 1.53}, "O5": {"Vzz_1e21_V_per_m2": 8.14, "asymmetry": 0.17, "isotope": "17O", "quadrupole_coupling_size_MHz": 5.04, "highest_NQR_line_MHz": 1.5}, "O6": {"Vzz_1e21_V_per_m2": 8.13, "asymmetry": 0.31, "isotope": "17O", "quadrupole_coupling_size_MHz": 5.03, "highest_NQR_line_MHz": 1.48}, "O7": {"Vzz_1e21_V_per_m2": 8.48, "asymmetry": 0.48, "isotope": "17O", "quadrupole_coupling_size_MHz": 5.25, "highest_NQR_line_MHz": 1.51}, "O8": {"Vzz_1e21_V_per_m2": 9.22, "asymmetry": 0.35, "isotope": "17O", "quadrupole_coupling_size_MHz": 5.7, "highest_NQR_line_MHz": 1.67}}}, "ground_state": {"method": "r²SCAN+U", "program": "dft", "energy_above_hull_meV_per_atom": 30, "magnetic_order": "antiferromagnetic"}, "notes_on_the_results": {"notes": ["Where the asymmetry is near 1, Vzz's sign and axis say little.", "The remaining notes are on the crystal's structure and ground state.", "The electrons with a U may settle in several states, and this is the lowest that a search found in this cell."]}, "run_times": {"this_property": ["r²SCAN+U single point with electric field gradients (26 atoms, 140 k-points, spin-polarised): 75 s on 16 vCPUs (AMD EPYC)."]}}